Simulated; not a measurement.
{"formula": "C5H11IN2OS", "space_group": "P-1", "property": "refractive index and optical absorption", "method": {"name": "r²SCAN+rVV10 by independent particles, moved to HSE06's gap, without excitons, local fields, phonons or spin–orbit coupling", "program": "dft", "known_error": "In our tests on three crystals of molecules or rare-gas atoms the refractive index was 6 to 9% too high, partly because their relaxed cells are denser than the measured ones."}, "notes": ["Local fields, which are strong in a molecule or a molecular ion, would lower the index most along its bonds, and can halve the birefringence, though they hardly changed a carbonate's. If p, d or f levels of I form a band edge, spin–orbit coupling mixes them, which can brighten a weak or forbidden transition, though not one that parity forbids, and can shrink the spread between polarisations.", "The onsets rest on HSE06's gap, which is too narrow in such crystals, and leave out excitons, which lower a real edge and so take back much of that error, or reverse it. In our two tests, that gap lay 0.3 and 0.4 eV above the measured edge of absorption.", "Coordinates of k are in the reciprocal axes of the conventional cell.", "The remaining notes are on the crystal's structure and ground state.", "In a crystal of molecules, the gap in r²SCAN+rVV10 was typically 35 to 45% narrower than by G₀W₀ in our tests."], "caution": "Some of these results are doubtful; see the notes after them.", "values": {"refractive_index_at_long_wavelengths": 1.77, "electronic_permittivity": 3.13, "refractive_index_at_589_nm": 1.81, "refractive_index_at_589_nm_by_polarisation": {"at 34° from c": 1.65, "at 49° from b": 1.87, "at 32° from a": 1.9}, "birefringence_at_long_wavelengths": 0.216, "birefringence_at_589_nm": 0.244, "abbe_number": 27, "onset_of_direct_absorption_at_1_per_μm_eV": 4.65, "onset_above_band_gap_eV": 0.09, "onset_of_direct_absorption_at_10_per_μm_eV": 4.84, "direct_absorption_at_589_nm_per_μm": 0, "efficiency_of_an_ideal_solar_cell_0.5_μm_thick_by_direct_absorption_percent": 0.0}, "structure": {"cell": {"a": 7.274, "b": 8.585, "c": 8.257, "alpha": 114.15, "beta": 89.94, "gamma": 102.24}, "sites": [["C", "2i", -0.0033, 0.244, 0.4705], ["C", "2i", 0.0284, 0.0247, 0.7657], ["C", "2i", 0.133, 0.2048, 0.8852], ["C", "2i", 0.1488, 0.0567, 0.2246], ["C", "2i", 0.3047, 0.9649, 0.5807], ["H", "2i", 0.0425, 0.4796, 0.679], ["H", "2i", 0.0416, 0.2668, 0.9844], ["H", "2i", 0.1775, 0.2859, 0.8125], ["H", "2i", 0.1893, 0.6466, 0.3481], ["H", "2i", 0.2458, 0.0034, 0.1294], ["H", "2i", 0.2603, 0.2027, 0.9542], ["H", "2i", 0.3008, 0.9402, 0.4401], ["H", "2i", 0.3652, 0.1031, 0.6618], ["H", "2i", 0.3817, 0.6384, 0.1221], ["H", "2i", 0.3902, 0.8854, 0.606], ["H", "2i", 0.4592, 0.543, 0.222], ["O", "2i", 0.397, 0.6381, 0.2394], ["N", "2i", 0.0571, 0.6325, 0.3931], ["N", "2i", 0.113, 0.9169, 0.624], ["S", "2i", 0.2148, 0.2695, 0.3893], ["I", "2i", 0.3528, 0.6955, 0.8432]], "relaxed_in": "r²SCAN+rVV10", "starting_structure": "a measured one from the Crystallography Open Database"}, "ground_state": {"method": "r²SCAN+rVV10", "program": "dft", "energy_above_hull_meV_per_atom": 135, "magnetic_order": "none"}, "notes_on_the_results": {"notes": ["Every transition is moved up by 0.81 eV, which makes the least direct gap 4.56 eV, as in HSE06. That is also its band gap.", "The transition across r²SCAN+rVV10's least direct gap, at the zone-boundary point k = (0, 0.5, 0), is forbidden or nearly so: its Kane energy 2|p|²/m is under 0.01 eV. The first transition at that point whose mean Kane energy is 1 eV or more lies 1.22 eV higher.", "Some polarisation reaches 1 per μm at 4.61 eV, and at 4.99 eV all of them do, a spread of 0.38 eV. The first polarisation lies at 34° from c and the last at 31° from c, 65° apart.", "Up to 12 eV, the mean ε₂, smoothed by 0.1 eV, has 7 peaks, of which the lowest in energy and the most prominent are 3.0 at 5.0 eV, 3.4 at 6.0 eV, 4.0 at 7.9 eV and 3.2 at 9.5 eV.", "Spin–orbit coupling, which is left out, narrows the least direct gap by 0.08 eV, and may move the onsets by as much."]}, "run_times": {"this_property": ["HSE06 single point with band energies (42 atoms, 12 k-points, bands at 7 k-points): 38 s on 16 vCPUs (Intel Xeon).", "r²SCAN+rVV10 single point with independent-particle optics (42 atoms, 36 k-points, 18-point k-mesh for the optics, 177 bands, k·p interpolation between the k-points): 73 s on 16 vCPUs (Intel Xeon).", "r²SCAN+rVV10 single point with independent-particle optics (42 atoms, 36 k-points, 1 k-point for the optics, 66 empty bands): 34 s on 16 vCPUs (Intel Xeon).", "Together these used 39 vCPU-minutes."]}}